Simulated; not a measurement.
{"formula": "BaEr2CuO5", "space_group": "Pnma", "property": "relaxed structure and ground state", "method": {"name": "HSEsol", "program": "our DFT code", "in_general": "The crystal is relaxed with density functional theory in our DFT code, a plane-wave PAW code, using HSEsol, a hybrid of PBEsol with a quarter of exact exchange at short range, with spin. DFT starts from a learned potential's guess (PET-MAD or PET-OMat) where that lies near the starting structure, and from the starting structure too where the guess goes far. A few collinear magnetic orders are tried wherever a moment survives, and the relaxation keeps the starting symmetry unless such an order lowers it. All this is at 0 K, for perfectly ordered crystals, without zero-point energy, spin–orbit coupling, a Hubbard U or long-range dispersion forces. Here r²SCAN relaxes each crystal first and searches its magnetic orders. HSEsol then relaxes it again on a coarser k-mesh, and its energy is corrected to the usual mesh by the change that r²SCAN shows between the two. In HSE06, where we tested it, that leaves an error of about 2 meV per atom in an insulator, and up to 20 in a metal. Where both functionals give a crystal no moments and a gap of over 0.15 eV, and r²SCAN shows that the coarser mesh displaces its structure, that is corrected in the same way.", "caveats": ["Holding 4f in the core can leave false steps in formation energy against La and Lu, which keep it in the valence. We haven't measured them in HSEsol. A frozen 4f shell overstates the lanthanides' contraction. In our r²SCAN tests against measured cells, insulators' volumes were typically 2% too large with Pr or Nd and 1 to 2% too small with Dy to Tm, against 0.5% too large with Y, La or Lu.", "HSEsol keeps HSE06's screening length, which HSE06's authors chose partly by its agreement with 13 solids' measured band gaps, and this crystal may have been among them.", "Our PAW files hold the 4f electrons of Er in the core, as those of a trivalent ion, so its 4f moments and levels are left out unless a method treats that shell by name."]}, "notes": ["Er is calculated as trivalent, with its 4f electrons held in the core, so their moment and levels are left out. Its PAW file is pslibrary's, regenerated by Quantum ESPRESSO 7.5's atomic code with an added f projector that was set by agreement with VASP.", "Holding 4f in the core can leave false steps in formation energy against La and Lu, which keep it in the valence. We haven't measured them in HSEsol. A frozen 4f shell overstates the lanthanides' contraction. In our r²SCAN tests against measured cells, insulators' volumes were typically 2% too large with Pr or Nd and 1 to 2% too small with Dy to Tm, against 0.5% too large with Y, La or Lu."], "values": {"volume_Å3_per_atom": 12.91, "density_g_per_cm3": 8.8, "band_gap_eV": 3.69, "least_direct_gap_eV": 3.69, "magnetic_order_without_4f_moments": "antiferromagnetic", "net_spin_moment_without_4f_moments_μB_per_formula_unit": 0.0, "largest_atomic_spin_moment_without_4f_moments_μB": 0.7}, "structure": {"cell": {"a": 11.938, "b": 5.558, "c": 7.004}, "sites": [["Ba", "4c", 0.0957, 0.25, 0.0699], ["Er", "4c", 0.2117, 0.25, 0.6166], ["Er", "4c", 0.4259, 0.25, 0.8974], ["Cu", "4c", 0.3398, 0.25, 0.2865], ["O", "4c", 0.3992, 0.25, 0.5827], ["O", "8d", 0.0676, -0.006, 0.664], ["O", "8d", 0.2275, 0.0035, 0.3574]], "relaxed_in": "HSEsol", "starting_structure": "a measured one from the Crystallography Open Database", "before_relaxation": {"space_group": "Pnma", "cell": {"a": 12.12, "b": 5.613, "c": 7.093}, "sites": [["Ba", "4c", 0.096, 0.25, 0.0719], ["Er", "4c", 0.2113, 0.25, 0.6164], ["Er", "4c", 0.427, 0.25, 0.8973], ["Cu", "4c", 0.3408, 0.25, 0.284], ["O", "4c", 0.4084, 0.25, 0.5609], ["O", "8d", 0.0834, 0.0063, 0.6685], ["O", "8d", 0.2197, 0.0004, 0.3371]]}}, "measured": ["Measured at an unlisted temperature: a = 12.120 Å, b = 5.613 Å and c = 7.093 Å (Kan et al., Journal of the European Ceramic Society 21, 2593, 2001; COD 1526526). The relaxed volume is 3.7% smaller. In the measured cell, the relaxed fractional coordinates put every atom within 0.21 Å of its measured place. One Ba atom's 5 nearest O in the measured crystal lie at a mean of 2.73 Å, and in the relaxed one the same atoms lie at a mean of 2.79 Å. Either the calculation or the measurement may be at fault, since published coordinates are often much less sure than the cell."], "notes_on_the_results": {"notes": ["Relaxed BaEr₂CuO₅: space group Pnma, 36 atoms in the primitive cell, 12.91 Å³ per atom, 8.80 g/cm³", "Neighbours: Ba has 11 O at 2.58 to 3.20 Å. Er1 has 7 O at 2.25 to 2.31 Å. Er2 has 7 O at 2.23 to 2.33 Å and 1 Cu at 2.91 Å. Cu has 5 O (2 at 1.95, 2 at 1.98 and 1 at 2.19 Å) and 2 Er at 2.77 and 2.91 Å [CuO₅ square pyramid]. O1 has 1 Cu at 2.19 Å, 2 Er at 2.23 and 2.25 Å and 3 Ba (1 at 2.58 and 2 at 2.78 Å). O2 and O3 have 1 Cu at 1.95 to 1.98 Å, 3 Er at 2.25 to 2.33 Å and 2 Ba at 2.90 to 3.20 Å. The shortest Ba–Cu distance is 3.22 Å, Er–Er 3.23 Å, Ba–Er 3.46 Å and Ba–Ba 3.73 Å.", "DFT ends in this structure both from the starting structure and from a learned potential's guess. Those two relaxations were in r²SCAN, from whose result HSEsol went on.", "Formation energy: −2.976 eV per atom, from bcc Ba (space group Im-3m), hcp Er (space group P6_3/mmc), fcc Cu (space group Fm-3m) and O₂ molecules.", "Magnetism: antiferromagnetic, with no net moment. Spins are opposed in half of the Cu–Cu pairs at 4.96 Å and in all at 5.56 Å. The spins form alternating (011) layers, 4.4 Å apart. The moments within atomic spheres, whose radii are about 0.4 of each atom's shortest bond and so grow with it, are Cu ±0.70, O2 ±0.07, O3 ±0.08 μB. Er's 4f moment is left out, since its 4f electrons are held in the core. r²SCAN searched the magnetic orders from 14 collinear starts, and its best with opposed spins was then relaxed in HSEsol, as were parallel spins. In HSEsol it lies 8.8 meV per Cu below them. The hybrid's coarser k-mesh shifts r²SCAN's own difference between the two by 9 meV per Cu, and may shift the hybrid's by much of that. So that difference isn't given as the energy between orders. In r²SCAN itself, the best order with opposed spins lies 10.7 meV per Cu below parallel spins.", "r²SCAN had relaxed the crystal to 13.31 Å³ per atom.", "Band gap (HSEsol): 3.69 eV, direct. That is in the zone of the magnetic cell, which is twice as large as the crystal's primitive cell and folds its bands. On this structure r²SCAN's gap is 1.61 eV, and direct."]}, "run_times": {"this_calculation": ["The learned potential PET-OMat, first guess at the structure, which DFT may not use (36 atoms): 9 s on 4 vCPUs (Intel Xeon).", "Our DFT code, r²SCAN single point, 27 runs (spin-polarised): from 9 s (72 atoms, 3 k-points) to 49 s (72 atoms, 48 k-points) on 16 vCPUs, summing to 12 min.", "Our DFT code, r²SCAN single point, 2 runs (36 atoms): 22 s (6 k-points, spin-polarised) and 35 s (24 k-points, light settings) on 4 vCPUs.", "Our DFT code, r²SCAN relaxation, 2 runs (36 atoms, spin-polarised): 27 s (24 k-points, 6 steps) and 30 s (48 k-points, 5 steps) on 16 vCPUs (AMD EPYC).", "Our DFT code, HSEsol single point, 2 runs (72 atoms, 3 k-points, spin-polarised): 6.9 to 7.3 min each on 32 vCPUs (Intel Xeon).", "Our DFT code, HSEsol single point, 2 runs (36 atoms, 6 k-points, spin-polarised): 2.5 to 3.9 min each on 16 vCPUs (AMD EPYC).", "Our DFT code, PBEsol+U single point, 2 runs (72 atoms, 4 k-points, spin-polarised): 42 to 46 s each on 16 vCPUs.", "Our DFT code, PBEsol+U single point, 2 runs (36 atoms, 8 k-points, spin-polarised): 35 to 94 s each on 4 vCPUs (Intel Xeon).", "Our DFT code, PBEsol+U search for the lowest filling of the orbitals, 2 runs (spin-polarised, light settings): 44 s (36 atoms, 8 k-points) and 2.1 min (72 atoms, 4 k-points) on 4 vCPUs (Intel Xeon).", "Our DFT code, HSEsol relaxation (72 atoms, 3 k-points, spin-polarised, 7 steps): 19 min on 32 vCPUs (AMD EPYC).", "Our DFT code, HSEsol relaxation (36 atoms, 6 k-points, spin-polarised, 7 steps): 28 min on 16 vCPUs (Intel Xeon).", "Our DFT code, r²SCAN single point with band energies, 3 runs (72 atoms, 48 k-points, spin-polarised): from 96 s (bands at 24 k-points) to 3.0 min (bands at 22 k-points) on 16 vCPUs, summing to 7.3 min.", "Our DFT code, HSEsol single point with band energies (72 atoms, 4 k-points, bands at 3 k-points, spin-polarised): 21 min on 32 vCPUs (Intel Xeon).", "Together these used 45 vCPU-hours."]}}